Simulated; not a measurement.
{"formula": "NdPt2", "space_group": "Fd-3m", "property": "surface energy and work function", "of": {"face": "(1 1 1)", "termination": "half a plane of Pt, with Nd at 0.56 Å beneath it as cut"}, "method": {"name": "r²SCAN on a slab", "program": "our DFT code", "known_error": "In our r²SCAN tests, work functions were 0.2 eV too low on average and up to 0.7 (37 faces of 16 crystals), and five elements' mean surface energies within 21% of measurement; compounds' are untested."}, "notes": ["The surface stress is rough: in our test on one face of a metal, it went from 0.8 to 1.9 N/m with the mesh and the thickness.", "The cut leaves half of one plane on each side, and a face that ends in a whole plane can have very different values.", "The cut breaks 34.5 Nd–Pt (3.22 Å), 11.5 Nd–Nd (3.36 Å) and 11.5 Pt–Pt (2.74 Å) bonds per nm², for the two new faces together.", "The slab is bare and stoichiometric. A learned potential (PET-OMat) chose its cut and starting positions, from which r²SCAN relaxed it. A reconstruction may have been missed, and no other thickness was tried.", "The values leave out spin–orbit coupling.", "The remaining notes are on the crystal's structure and ground state.", "Nd is calculated as trivalent, with its 4f electrons held in the core, so their moment and levels are left out. Its PAW file is pslibrary's, regenerated with an added f projector that was set by agreement with VASP.", "The ground state's values with spin–orbit coupling are our DFT code's without it, plus the changes that VASP finds in r²SCAN, since our DFT code can't add it with our PAW files that hold 4f electrons in the core."], "structure": {"origin_choice": 2, "cell": {"a": 7.757}, "sites": [["Nd", "8a", 0.125, 0.125, 0.125], ["Pt", "16d", 0.5, 0.5, 0.5]], "relaxed_in": "r²SCAN", "starting_structure": "a measured one from the Crystallography Open Database", "slab": {"atoms": 36, "thickness_A": 13.4, "surface_cell": {"a": 5.48, "b": 9.5, "gamma": 90.0}}}, "values": {"surface_energy_J_per_m2": 1.6, "work_function_eV": 3.33, "tensile_surface_stress_averaged_over_directions_N_per_m": 2.4, "outer_atoms_move_out_from_slab_middle_A": {"Pt": -0.07}}, "ground_state": {"method": "r²SCAN", "program": "our DFT code", "energy_above_hull_meV_per_atom": 0, "magnetic_order_without_4f_moments": "none"}, "notes_on_the_results": {"notes": ["Another cut of this face gives 1.65 J/m², as the mean of its two sides.", "Another cut of this face gives 1.53 J/m², as the mean of its two sides."]}, "run_times": {"this_property": ["The learned potential PET-OMat, first guess at the structure, which DFT may not use (6 atoms): 9 s on 4 vCPUs (AMD EPYC).", "The learned potential PET-OMat, screening and relaxations of candidate slabs, 3 runs (at most 112 atoms): from 60 s (1 face) to 3.5 min (7 faces) on 16 vCPUs (AMD EPYC), summing to 6.3 min.", "Our DFT code, r²SCAN relaxation in a fixed cell, 6 runs (cell with vacuum): from 20 s (18 atoms, 49 k-points, 4 steps) to 3.3 min (72 atoms, 14 k-points, 6 steps) on 16 vCPUs (AMD EPYC), summing to 8.8 min.", "Our DFT code, r²SCAN single point, 10 runs: from 19 s (18 atoms, 100 k-points, cell with vacuum) to 2.6 min (72 atoms, 30 k-points, cell with vacuum) on 16 vCPUs (AMD EPYC), summing to 11 min.", "Our DFT code, r²SCAN single point (6 atoms, 1,500 k-points): 45 s on 4 vCPUs (AMD EPYC).", "Together these used 7.1 vCPU-hours.", "These runs were for 6 cuts of its faces together."]}}